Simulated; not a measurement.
{"formula": "FeZrF6", "space_group": "Immm", "property": "surface energy and band edges", "of": {"face": "(0 0 1)", "termination": "F, with FeZrF4 at 2.01 Å beneath it as cut"}, "method": {"name": "r²SCAN+U (U = 2.5 eV on Fe) on a slab", "program": "dft"}, "notes": ["The cut parts a slightly buckled plane of atoms, and a face that ends in the whole plane can have very different values.", "The cut breaks 6.0 Fe–F (2.09 Å) bonds per nm², for the two new faces together.", "In the slab, the orbitals that have a U started from the crystal's own filling. The free atoms were slightly shaken. The outer ions' other fillings weren't searched, and one may lie lower.", "The slab is bare and stoichiometric. A learned potential (PET-OMat) chose its cut and starting positions, from which r²SCAN+U relaxed it.", "The remaining notes are on the crystal's structure and ground state.", "In our tests on five chlorides and bromides, the gap in r²SCAN with a U was up to 1.5 eV too narrow. We have tested no fluoride, whose gap may be several eV too narrow.", "r²SCAN+U can choose the wrong magnetic order, or give one to a crystal that really has none.", "With a U, an order of the d orbitals can distort a crystal far more than it really does."], "caution": "Some of these results are doubtful; see the notes after them.", "values": {"surface_energy_J_per_m2": null, "ionisation_energy_eV": null, "electron_affinity_eV": null}, "structure": {"cell": {"a": 5.681, "b": 5.828, "c": 8.191}, "sites": [["Fe", "2a", 0, 0, 0], ["Zr", "2c", 0.5, 0.5, 0], ["F", "4i", 0, 0, 0.255], ["F", "8n", 0.2492, 0.2553, 0]], "relaxed_in": "r²SCAN+U (U = 2.5 eV on Fe)", "starting_structure": "a calculated one from the Materials Project", "slab": {"atoms": 48, "thickness_A": 12.3, "surface_cell": {"a": 5.83, "b": 11.36, "gamma": 90.0}}}, "ground_state": {"method": "r²SCAN+U", "program": "dft", "energy_above_hull_meV_per_atom": 22, "magnetic_order": "antiferromagnetic"}, "notes_on_the_results": {"notes": ["The slab, or the cell that it's set against, may not have kept the crystal's state of spins and orbitals. So its figures are unreliable, and none is given as a value.", "The remaining notes are on the crystal's structure and ground state.", "The crystal's relaxation began in space group Fm-3m with 8 atoms in the primitive cell, and didn't keep that symmetry."], "on_the_method": {"known_error": "None applies, since it gives no value."}}, "run_times": {"this_property": ["The learned potential PET-OMat, first guess at the structure, which DFT may not use (16 atoms): 11 s on 4 vCPUs (AMD EPYC).", "The learned potential PET-OMat, screening and relaxations of candidate slabs, 3 runs (at most 96 atoms): from 1.7 min (1 face) to 12 min (12 faces) on 16 vCPUs, summing to 16 min.", "r²SCAN+U relaxation in a fixed cell, 6 runs (spin-polarised): from 32 s (16 atoms, 48 k-points, 8 steps) to 9.5 min (48 atoms, 6 k-points, cell with vacuum, 15 steps) on 16 vCPUs, summing to 31 min.", "r²SCAN+U single point, 2 runs (16 atoms, 48 k-points, spin-polarised): 37 to 42 s each on 4 vCPUs (Intel Xeon).", "r²SCAN+U single point, 4 runs (spin-polarised): from 22 s (16 atoms, 54 k-points) to 99 s (64 atoms, 6 k-points, cell with vacuum) on 16 vCPUs, summing to 3.8 min.", "r²SCAN+U single point with band energies, 2 runs (16 atoms, bands at 1 k-point, spin-polarised): 20 s (30 k-points) and 20 s (24 k-points) on 4 vCPUs (Intel Xeon).", "HSE06 single point (16 atoms, 24 k-points, spin-polarised): 42 s on 16 vCPUs (Intel Xeon).", "Together these used 14 vCPU-hours.", "These runs were for 3 cuts of its faces together."]}}